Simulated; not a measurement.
{"formula": "Cu3SbSe4", "space_group": "I-42m", "property": "relaxed structure and ground state", "method": {"name": "SCAN", "program": "VASP 6.6.1", "in_general": "The crystal is relaxed with density functional theory in VASP, a plane-wave PAW code, using SCAN, a meta-GGA functional, with spin. DFT starts from a learned potential's guess (PET-MAD or PET-OMat) where that lies near the starting structure, and from the starting structure too where the guess goes far. A few collinear magnetic orders are tried wherever a moment survives, and the relaxation keeps the starting symmetry unless such an order lowers it. All this is at 0 K, for perfectly ordered crystals, without zero-point energy, spin–orbit coupling, a Hubbard U or long-range dispersion forces. VASP gives the energies, forces and stresses, and our own optimiser moves the atoms and the cell, with the stress corrected for the finite cutoff."}, "values": {"volume_Å3_per_atom": 22.49, "density_g_per_cm3": 5.8, "formation_energy_eV_per_atom": -0.195, "band_gap_eV": 0.0, "magnetic_order": "none"}, "structure": {"cell": {"a": 5.656, "c": 11.251}, "sites": [["Cu", "2a", 0, 0, 0], ["Cu", "4d", 0, 0.5, 0.25], ["Sb", "2b", 0, 0, 0.5], ["Se", "8i", 0.2317, 0.2317, 0.1346]], "relaxed_in": "SCAN", "starting_structure": "a measured one from the Crystallography Open Database", "before_relaxation": {"space_group": "I-42m", "cell": {"a": 5.661, "c": 11.28}, "sites": [["Cu", "2a", 0, 0, 0], ["Cu", "4d", 0, 0.5, 0.25], ["Sb", "2b", 0, 0, 0.5], ["Se", "8i", 0.2421, 0.2421, 0.1313]]}}, "measured": ["Measured at an unlisted temperature: a = 5.661 Å and c = 11.280 Å (Zeitschrift für Kristallographie 209, 685, 1994; COD 8104120). The relaxed volume is 0.4% smaller. In the measured cell, the relaxed fractional coordinates put every atom within 0.10 Å of its measured place."], "notes_on_the_results": {"notes": ["Relaxed Cu₃SbSe₄: space group I-42m, 8 atoms in the primitive cell, 22.49 Å³ per atom, 5.80 g/cm³", "Neighbours: Cu1 has 4 Se at 2.39 Å [CuSe₄ tetrahedron, angles 101 to 114°]. Cu2 has 4 Se at 2.39 Å [CuSe₄ tetrahedron, angles 107 to 114°]. Sb has 4 Se at 2.63 Å [SbSe₄ tetrahedron]. Se has 3 Cu at 2.39 Å and 1 Sb at 2.63 Å. The shortest Cu–Cu distance is 3.99 Å and Cu–Sb 3.99 Å.", "Formation energy: −0.195 eV per atom, from fcc Cu (space group Fm-3m), rhombohedral Sb (space group R-3m) and trigonal Se (space group P3_121).", "Magnetism: no moments. No lower state came from starting with parallel spins.", "Band gap (SCAN): none, as the valence and conduction bands overlap, by at least 0.58 eV. The density of states at the Fermi level, averaged over about 0.1 eV, is 0.29 per eV per atom."]}, "run_times": {"this_calculation": ["VASP, SCAN single point, 4 runs (8 atoms): from 3.5 min (147 k-points, light settings) to 8.5 min (245 k-points) on 4 vCPUs (AMD EPYC), summing to 25 min.", "The learned potential PET-OMat, finite-difference Hessian to precondition DFT's relaxation, 2 runs (8 atoms): 7 to 12 s each on 4 vCPUs (Intel Xeon).", "VASP, SCAN relaxation, 2 runs (8 atoms, 3 steps): 5.7 min (245 k-points) and 7.9 min (147 k-points) on 16 vCPUs.", "VASP, SCAN single point with band energies (8 atoms, 245 k-points, bands at 295 k-points): 11 min on 16 vCPUs (Intel Xeon).", "Together these used 8.1 vCPU-hours."]}}